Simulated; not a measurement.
{"formula": "SiC", "space_group": "P6_3mc", "property": "quasiparticle band gap", "method": {"name": "G₀W₀ from r²SCAN, without phonons or spin–orbit coupling", "program": "our DFT code", "known_error": "In our tests on 44 semiconductors without heavy atoms, none an oxide, G₀W₀ from r²SCAN missed the measured band gap by 0.15 eV on average, and was more often too wide."}, "notes": ["Those differ slightly, which adds to the error of any difference between the runs, and can by itself fail a check.", "Our DFT code gives the quasiparticle levels, and our own scripts extrapolate them in plane waves and k-points and interpolate them onto a denser mesh of k-points."], "caution": "The crystal's structure or ground state is in some doubt; see the notes after the results.", "structure": {"cell": {"a": 3.075, "c": 5.048}, "sites": [["Si", "2b", "1/3", "2/3", 0], ["C", "2b", "1/3", "2/3", 0.3758]], "relaxed_in": "r²SCAN", "starting_structure": "a measured one from the Crystallography Open Database"}, "values": {"band_gap_eV": 3.51, "gap_type": "indirect", "valence_top_at": "Γ", "conduction_bottom_at": "K", "least_direct_gap_eV": 5.4, "least_direct_gap_at": "M", "numerical_error_eV": 0.06, "quasiparticle_weight_at_valence_top": 0.8, "quasiparticle_weight_at_conduction_bottom": 0.83, "gap_between_the_same_states_in_r²SCAN_eV": 2.65, "gap_between_the_same_states_with_bare_exchange_eV": 9.2}, "measured": ["The measured band gap is 3.33 eV, the lowest indirect exciton gap, at an unstated temperature, taken here to be of the form with space group P6_3mc (quoted by Adachi, Optical Constants of Crystalline and Amorphous Semiconductors, 1999).", "A measured gap includes the effects of vibrations and of spin–orbit coupling, which usually narrow it, and an optical one is lower again by the exciton's binding. Where the gap is indirect, a value that isn't said to be direct or indirect may be the lowest direct gap.", "Measured: band gap 3.3 eV (2H, indirect).", "Measured: band gap 3.2 eV (2H).", "Measured on SiC (3C, F-43m): smallest direct gap 6.0 eV (298 K)."], "ground_state": {"method": "r²SCAN", "program": "our DFT code", "energy_above_hull_meV_per_atom": 0, "band_gap_eV": 2.65, "magnetic_order": "none"}, "notes_on_the_results": {"notes": ["On 192 k-points, with the screening and the empty bands cut off at 100 eV, G₀W₀'s gap is an unconverged 3.09 eV. Extrapolating the mesh, from 81 and 192 points, changes that by +0.01 eV. Extrapolating the basis, by runs with harder PAW files and cutoffs of up to 600 eV on a coarser mesh, changes it by +0.41 eV. The numerical error is about ±0.06 eV, mostly from the basis.", "The remaining notes are on the crystal's structure and ground state.", "Another structure of this formula is level with the crystal within the error of its estimate. The estimate rests on a stored DFT result in VASP's r²SCAN, shifted by a fit to the scale of our DFT code's r²SCAN. Only the shift depends on a structure that a learned potential relaxed."]}, "run_times": {"this_property": ["Our DFT code, G₀W₀@r²SCAN quasiparticle energies with their ground state, 3 runs (4 atoms, 102 bands, 100 eV screening cutoff): from 5 s (18 k-points) to 13 s (192 k-points) on 4 vCPUs (AMD EPYC), summing to 25 s.", "Our DFT code, G₀W₀@r²SCAN quasiparticle energies with their ground state, 3 runs (4 atoms, 18 k-points): from 30 s (402 bands, 260 eV screening cutoff) to 8.4 min (1,388 bands, 600 eV screening cutoff) on 4 vCPUs (AMD EPYC), summing to 11 min.", "Our DFT code, r²SCAN single point with band energies (4 atoms, 320 k-points, bands at 31 k-points): 5 s on 4 vCPUs (AMD EPYC).", "Together these used 47 vCPU-minutes."]}}